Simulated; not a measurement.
{"formula": "ZrSiS", "space_group": "P4/nmm", "property": "the elastic constants, and the bulk, shear and Young's moduli", "method": {"name": "small strains, starting from the crystal as relaxed in r²SCAN+D3", "program": "our DFT code", "run_in": "r²SCAN+D3", "as_run": ["Our DFT code strained the relaxed crystal, in r²SCAN+D3."], "in_general": "The cell is strained slightly along each independent direction, its atoms are relaxed, and the elastic constants are read from the stresses, in the ground state's own method and magnetic order. The moduli are Hill's means for a dense polycrystal at 0 K. They say how a perfect crystal gives at first, and nothing of when it yields or breaks. Our DFT code, VASP or ABINIT gives the forces and stresses, and our own scripts fit the constants to them. Outside our DFT code they also relax the atoms, and they correct VASP's stress for its cutoff."}, "notes": ["Our DFT code strained the relaxed crystal, in r²SCAN+D3."], "values": {"bulk_modulus_in_GPa": 139, "shear_modulus_in_GPa": 100, "Young's_modulus_in_GPa": 242}, "structure": {"origin_choice": 2, "cell": {"a": 3.536, "c": 8.079}, "sites": [["Zr", "2c", 0.25, 0.25, 0.2694], ["Si", "2a", 0.75, 0.25, 0], ["S", "2c", 0.25, 0.25, 0.6222]], "relaxed_in": "r²SCAN+D3", "starting_structure": "a measured one from the Crystallography Open Database"}, "notes_on_the_results": {"notes": ["Elastic constants in GPa (atoms relaxed under strains of about 2%, x along a and y in the plane of a and b): C₁₁ = 281, C₁₂ = 75.5, C₁₃ = 81.5, C₃₃ = 221, C₄₄ = 94.5, C₆₆ = 137.", "A polycrystal, by Hill's mean: bulk modulus 139 GPa, shear modulus 99.8 GPa, Young's modulus 242 GPa, Poisson's ratio 0.21."]}, "run_times": {"this_calculation": ["Our DFT code, r²SCAN+D3 relaxation in a fixed cell for the elastic constants, 4 runs (6 atoms, 3,249 k-points): from 23 s (4 steps) to 92 s (5 steps) on 16 vCPUs, summing to 3.8 min."]}}